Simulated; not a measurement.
{"formula": "BiZnF5", "space_group": "C2/c", "property": "electric field gradients and quadrupole couplings", "method": {"name": "r²SCAN", "program": "dft", "known_error": "In our tests on 74 crystals, 83 quadrupole couplings of various elements lay typically 10% from the measured ones, and within 25% four times in five, though small ones can be far off."}, "notes": ["The gradients are for atoms at rest. Vzz is the tensor's principal value of largest size. A coupling is the size of eQVzz/h, for the isotope's tabulated quadrupole moment Q (Stone, IAEA, INDC(NDS)-0833, 2021, and for Bi arXiv:2503.19488). A site's number counts its element's sites in the structure's order. The gradients are calculated with harder PAW data than usual, which can change the gradients at elements other than Bi by about a tenth.", "Spin–orbit coupling is left out, which can move the gradients at and beside Bi. In our tests it moved some heavy elements' by next to nothing, and Bi's in Bi₂Se₃ by over half.", "The remaining notes are on the crystal's structure and ground state.", "Without spin–orbit coupling, the gap in r²SCAN of a compound of Pb, Bi or Po can be far wider than the real one, as it is in PbTe and Bi₂Te₃.", "With spin–orbit coupling a gap in r²SCAN is usually too narrow, so it needn't be nearer the real one than the gap without."], "values": {"sites": {"Bi": {"Vzz_1e21_V_per_m2": 18.3, "asymmetry": 0.49, "Vzz_axis": "towards a neighbouring F", "isotope": "209Bi", "quadrupole_coupling_size_MHz": 186, "highest_NQR_line_MHz": 30.4}, "Zn": {"Vzz_1e21_V_per_m2": -7.06, "asymmetry": 0.2, "isotope": "67Zn", "quadrupole_coupling_size_MHz": 20.8, "highest_NQR_line_MHz": 6.2}, "F1": {"Vzz_1e21_V_per_m2": -7.46, "asymmetry": 0.43}, "F2": {"Vzz_1e21_V_per_m2": 8.93, "asymmetry": 0.31}, "F3": {"Vzz_1e21_V_per_m2": 10.9, "asymmetry": 0.08}}}, "structure": {"cell": {"a": 9.204, "b": 6.627, "c": 8.488, "beta": 118.14}, "sites": [["Bi", "4a", 0, 0, 0], ["Zn", "4e", 0, 0.4853, 0.25], ["F", "4e", 0, 0.1443, 0.25], ["F", "8f", 0.0384, 0.3179, 0.9395], ["F", "8f", 0.2302, 0.4362, 0.3366]], "relaxed_in": "r²SCAN", "starting_structure": "a calculated one from the Materials Project"}, "ground_state": {"method": "r²SCAN", "program": "dft", "energy_above_hull_meV_per_atom": 137, "magnetic_order": "none"}, "notes_on_the_results": {"notes": ["By Löwdin's projections, Bi's p orbital along the axis of Vzz holds 0.39 electrons, and the two across it 0.40 each on average. These counts move charge from anions to cations, so they compare only between sites with like neighbours, and to about 0.03 electron. In our tests an imbalance of under 0.2 electron followed the gradient poorly.", "The remaining notes are on the crystal's structure and ground state.", "Another structure of this formula, one from the Materials Project in space group C2/c too but with its atoms arranged differently, lies 76 meV per atom below the crystal."]}, "run_times": {"this_property": ["r²SCAN single point with electric field gradients (14 atoms, 189 k-points, 800 eV cutoff): 24 s on 16 vCPUs (Intel Xeon).", "r²SCAN single point (14 atoms, 189 k-points): 10 s on 16 vCPUs (Intel Xeon).", "Together these used 9.1 vCPU-minutes."]}}